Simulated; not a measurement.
{"formula": "Pb2ZrTiO6", "space_group": "R3m", "property": "point defect", "of": {"defect": "Nb on Zr's site"}, "method": {"name": "DD-RSH-CAM supercell at one k-point, with the atoms relaxed from where r²SCAN left them after a search in PBEsol, and corrected for its size, with r²SCAN's changes of energy in a larger supercell of 130 atoms", "program": "VASP 6.6.1, with our DFT code for the band gap and the permittivities, and pydefect 0.10.1 for the correction", "known_error": "Seventeen donors' levels were 0.19 eV from measured ones on average, but the six deeper than 0.1 eV were 0.4 off and the worst 1.7; those tests had no larger supercell and no relaxation in the hybrid."}, "notes": ["Charges from +1 to −1 were calculated, in a supercell of 60 atoms whose images lie 10.0 Å apart. There, at one mean-value k-point, away from Γ, VASP relaxed twelve defect structures with PBEsol, and then, with r²SCAN, the best at each charge that the defect held. A relaxation stops, often at its first step in the second functional, once it is predicted to gain under 4 meV more in the first or 8 meV in the second, and that gain is counted. One that runs out of steps may have up to 50 meV left. The size correction (after Kumagai and Oba) uses a static permittivity of 30 to 171 by axis.", "Where Nb has a partly filled d or f shell, its levels are less sure, since its starting structures and spins are r²SCAN's, and a hybrid too can misplace such a shell.", "Each charge's spin was chosen in PBEsol, at a k-point that splits degenerate levels, so a higher one may be the true one. Only the nearest neighbours are listed, so longer bonds may be left out.", "The remaining notes are on the crystal's structure and ground state.", "In a wide-gap oxide of Ti, V, Nb, Ta, Mo or W, the gap in r²SCAN is typically 0 to 15% below the measured edge of absorption, by our tests."], "caution": "The crystal's structure or ground state is in some doubt; see the notes after the results.", "structure": {"cell": {"a": 5.735, "c": 14.245}, "sites": [["Pb", "3a", 0, 0, 0], ["Pb", "3a", 0, 0, 0.4975], ["Zr", "3a", 0, 0, 0.7296], ["Ti", "3a", 0, 0, 0.2297], ["O", "9b", 0.1667, 0.8333, 0.2936], ["O", "9b", 0.1768, 0.8232, 0.7987]], "relaxed_in": "r²SCAN", "starting_structure": "a calculated one from the Materials Project"}, "values": {"host_band_gap_eV": 4.36, "stable_charges": [1, -1], "transition_levels": [{"charges": "+1/-1", "above_valence_band_eV": 3.24, "below_conduction_band_eV": 1.12}]}, "ground_state": {"method": "r²SCAN", "program": "our DFT code", "energy_above_hull_meV_per_atom": 31, "magnetic_order": "none"}, "notes_on_the_results": {"notes": ["VASP then relaxed the perfect cell and four of the defect's structures in DD-RSH-CAM, on the same lattice. The perfect cell's atoms moved by up to 0.05 Å, which gained 0.11 eV, and the defect's structures were given the same moves beforehand. The valence-band top is the perfect cell's highest level, moved by r²SCAN's step from its k-point to the true top. The gap of 4.36 eV is DD-RSH-CAM's by our DFT code on r²SCAN's structure, less the 0.01 eV by which relaxing narrowed it at the cell's k-point. These values leave out spin–orbit coupling, which narrows the ground state's gap by 0.04 eV. DD-RSH-CAM's share of exact exchange falls from 100% at short range to 16% at long range, which is the inverse of the crystal's electronic permittivity, and is half way between at 0.3 Å. Where a band edge is made of d levels whose shell isn't full, DD-RSH-CAM's gap can be far too wide: by 1 to 3 eV in the monoxides from MnO to NiO (Liu et al., 2020, J. Phys.: Condens. Matter 32, 015502). In our tests it is 0.7 eV too wide in TiO₂, whose shell is empty, and in LiCoO₂, whose cobalt has no moment, it is 6.5 eV where HSE06 gives 4.2.", "With r²SCAN, VASP also relaxed the states that are stable or nearly so in a larger supercell, of 130 atoms whose images lie 12.8 Å apart, and corrected them likewise. That changed their energies by +0.02 eV at +1, +0.04 eV at 0 and +0.02 eV at −1. DD-RSH-CAM wasn't run in that cell, and its energies at those charges are given the same changes.", "As the Fermi level rises through the gap, the defect's charge goes from +1 to −1. (+1/−1) lies 3.24 eV above the valence-band top and 1.12 eV below the conduction-band bottom. It takes more than one electron at once (negative U), and there the charge 0 lies 0.21 eV higher.", "Counting from the valence-band top, the study from r²SCAN's energies, in HSE06's gap of 3.9 eV, has (+1/0) at 3.26 eV; (0/−1) at 3.30 eV. That puts (+1/0) 0.62 eV and (0/−1) 0.58 eV below HSE06's conduction-band bottom.", "At a charge of +1, it has 6 O at 1.88 to 2.19 Å, where Zr had 6 O at 2.00 to 2.23 Å. At a charge of −1, with two unpaired electrons and 89% of the atoms' spin on one Ti and one Nb, it has 6 O at 1.87 to 2.20 Å, where Zr had 6 O at 2.00 to 2.23 Å.", "The defect's own relaxation in DD-RSH-CAM gained 0.02 eV at +1, 0.18 eV at 0 and 0.87 eV at −1.", "The following capture's numbers are only for information, and aren't settled, since one of its two states isn't counted as stable. At a charge of −1 the defect can capture a hole from the valence-band top, which frees 3.03 eV. The atoms then move, by 3.8 amu^½ Å in mass-weighted distance, and give 0.68 eV to phonons, so the emission peaks at 2.35 eV. Of that relaxation, 0.33 eV is the correction for the cell's size, mostly for the ions' polarisation beyond it. The motion and its forces are only those within the cell. By the forces that set off that motion, the phonons' mean energy is 107 meV, and so the Huang–Rhys factor is 6.4. That makes the band 0.64 eV wide at half its height in the cold, and 0.65 eV at 300 K. The two states' parabolas cross 2.0 eV up, which is the classical barrier to capture without light. Any error in DD-RSH-CAM's gap passes into these energies. This capture is at the level (0/−1), 3.03 eV above the valence-band top and 1.33 eV below the conduction-band bottom. That isn't among the levels above, since the state at a charge of 0 misses being stable by 0.21 eV where it comes nearest. In that state, with one unpaired electron and 81% of the atoms' spin on one Nb, it has 6 O at 1.86 to 2.22 Å, where Zr had 6 O at 2.00 to 2.23 Å.", "The remaining notes are on the crystal's structure and ground state.", "Another structure of this formula, one from the Materials Project in space group P4mm, lies 10 meV per atom below the crystal."]}, "run_times": {"this_property": ["Our DFT code, r²SCAN DFPT permittivity and Born charges with their ground state (10 atoms, 4×4×4 k-mesh, 4×4×4 k-mesh for the density and further k-points of its own for the field's response): 16 s on 4 vCPUs (AMD EPYC).", "Our DFT code, RPA@r²SCAN dielectric matrix at one q-point with its ground state (10 atoms, 4 k-points, 1,214 empty bands, 150 eV screening cutoff): 10 s on 16 vCPUs (AMD EPYC).", "Our DFT code, DD-RSH-CAM single point (10 atoms, 50 k-points): 21 s on 16 vCPUs (AMD EPYC).", "Our DFT code, DD-RSH-CAM's screened stand-in single point with band energies (10 atoms, 50 k-points, bands at 3 k-points): 44 s on 16 vCPUs (AMD EPYC).", "Our DFT code, r²SCAN single point (10 atoms, 4×4×4 k-mesh): 6 s on 4 vCPUs (AMD EPYC).", "Our DFT code, HSE06 single point with band energies (10 atoms, 50 k-points, bands at 3 k-points): 34 s on 16 vCPUs (AMD EPYC).", "Our DFT code, r²SCAN single point with band energies (10 atoms, 5×5×5 k-mesh, bands at 4 k-points): 7 s on 4 vCPUs (AMD EPYC).", "Our DFT code, r²SCAN DFPT Γ-point phonons, permittivity and Born charges with their ground state (10 atoms, 4×4×4 k-mesh, 4×4×4 k-mesh for the density and further k-points of its own for the field's response): 17 s on 16 vCPUs (AMD EPYC).", "Our DFT code, r²SCAN DFPT Γ-point phonons with their ground state (10 atoms, 320 k-points): 36 s on 16 vCPUs (AMD EPYC).", "pydefect, finite-size charge corrections, 25 runs: 2 to 4 s each on 4 vCPUs, summing to 63 s.", "Its runs, timed or not, include those on the perfect crystal, and the semilocal search for the defect's structures."]}}